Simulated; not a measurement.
{"formula": "Hg3GeTe2F6", "space_group": "P-3m1", "property": "electric field gradients and quadrupole couplings", "method": {"name": "r²SCAN+rVV10", "program": "dft", "known_error": "These runs use's own PAW data, which differ from the ground state's."}, "notes": ["The gradients are for atoms at rest. Vzz is the tensor's principal value of largest size. A coupling is the size of eQVzz/h, for the isotope's tabulated quadrupole moment Q (Stone, IAEA, INDC(NDS)-0833, 2021).", "Spin–orbit coupling is left out, which can move the gradients at and beside Hg and Te. In our tests it moved some heavy elements' by next to nothing, and Bi's in Bi₂Se₃ by over half.", "We haven't compared a gradient at Hg with measurement, so the known error doesn't cover it.", "The remaining notes are on the crystal's structure and ground state.", "The gap of a halide in r²SCAN+rVV10 is typically 25 to 35% too narrow, by our tests."], "caution": "The crystal's structure or ground state is in some doubt; see the notes after the results.", "structure": {"cell": {"a": 7.661, "c": 4.661}, "sites": [["Hg", "3e", 0.5, 0, 0], ["Ge", "1b", 0, 0, 0.5], ["Te", "2d", "1/3", "2/3", 0.3149], ["F", "6i", 0.1121, 0.8879, 0.2802]], "relaxed_in": "r²SCAN+rVV10", "starting_structure": "a calculated one, made by putting other elements into a structure from the Materials Project or the Crystallography Open Database and relaxing it with the learned potential PET-OMat"}, "values": {"sites": {"Hg": {"Vzz_1e21_V_per_m2": -64.4, "asymmetry": 0.23, "Vzz_axis": "towards a neighbouring Te", "isotope": "201Hg", "quadrupole_coupling_size_MHz": 602, "highest_NQR_line_MHz": 304}, "Ge": {"Vzz_1e21_V_per_m2": 0.76, "asymmetry": 0.0, "isotope": "73Ge", "quadrupole_coupling_size_MHz": 3.58, "highest_NQR_line_MHz": 0.597}, "Te": {"Vzz_1e21_V_per_m2": -12.8, "asymmetry": 0.0}, "F": {"Vzz_1e21_V_per_m2": 13.1, "asymmetry": 0.12}}}, "ground_state": {"method": "r²SCAN+rVV10", "program": "dft", "energy_above_hull_meV_per_atom": 47, "magnetic_order": "none"}, "notes_on_the_results": {"notes": ["The remaining notes are on the crystal's structure and ground state.", "The crystal lies 47 meV per atom above another structure of this formula, one from Alexandria in space group C2/m."]}, "run_times": {"this_property": ["r²SCAN+rVV10 single point with electric field gradients (12 atoms, 200 k-points): 33 s on 4 vCPUs (Intel Xeon)."]}}